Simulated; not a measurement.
{"formula": "ZnGa2S4", "space_group": "I-4", "property": "relaxed structure and ground state", "method": {"name": "rev-vdW-DF2", "program": "VASP 6.6.1", "in_general": "The crystal is relaxed with density functional theory in VASP, a plane-wave PAW code, using rev-vdW-DF2, a nonlocal van der Waals functional, with spin. DFT starts from a learned potential's guess (PET-MAD or PET-OMat) where that lies near the starting structure, and from the starting structure too where the guess goes far. A few collinear magnetic orders are tried wherever a moment survives, and the relaxation keeps the starting symmetry unless such an order lowers it. All this is at 0 K, for perfectly ordered crystals, without zero-point energy, spin–orbit coupling or a Hubbard U. VASP gives the energies, forces and stresses, and our own optimiser moves the atoms and the cell, with the stress corrected for the finite cutoff."}, "values": {"volume_Å3_per_atom": 20.89, "density_g_per_cm3": 3.78, "formation_energy_eV_per_atom": -0.778, "band_gap_eV": 2.22, "least_direct_gap_eV": 2.22, "magnetic_order": "none"}, "structure": {"cell": {"a": 5.299, "c": 10.413}, "sites": [["Zn", "2a", 0, 0, 0], ["Ga", "2b", 0, 0, 0.5], ["Ga", "2c", 0, 0.5, 0.25], ["S", "8g", 0.2357, 0.2571, 0.6325]], "relaxed_in": "rev-vdW-DF2", "starting_structure": "a calculated one from the Materials Project", "before_relaxation": {"space_group": "I-4", "cell": {"a": 5.309, "c": 10.415}, "sites": [["Zn", "2a", 0, 0, 0], ["Ga", "2b", 0, 0, 0.5], ["Ga", "2c", 0, 0.5, 0.25], ["S", "8g", 0.2409, 0.2506, 0.6301]]}}, "notes_on_the_results": {"notes": ["Relaxed ZnGa₂S₄: space group I-4, 7 atoms in the primitive cell, 20.89 Å³ per atom, 3.78 g/cm³", "Neighbours: Zn has 4 S at 2.35 Å [ZnS₄ tetrahedron]. Ga1 has 4 S at 2.31 Å [GaS₄ tetrahedron]. Ga2 has 4 S at 2.31 Å [GaS₄ tetrahedron, angles 106 to 116°]. S has 2 Ga at 2.31 Å and 1 Zn at 2.35 Å. The shortest Zn–Ga distance is 3.71 Å and Ga–Ga 3.71 Å.", "Formation energy: −0.778 eV per atom, from hcp Zn (space group P6_3/mmc), α-Ga (space group Cmce) and orthorhombic S₈ (space group Fddd).", "Magnetism: no moments survive from a start with parallel spins.", "Band gap (rev-vdW-DF2): 2.22 eV, direct, at Γ."]}, "run_times": {"this_calculation": ["VASP, rev-vdW-DF2 single point, 2 runs (7 atoms): 24 s (32 k-points, spin-polarised, light settings) and 34 s (128 k-points) on 16 vCPUs (AMD EPYC).", "The learned potential PET-OMat, finite-difference Hessian to precondition DFT's relaxation (7 atoms): 14 s on 4 vCPUs (AMD EPYC).", "VASP, rev-vdW-DF2 relaxation (7 atoms, 32 k-points, 3 steps): 48 s on 16 vCPUs (AMD EPYC).", "VASP, rev-vdW-DF2 single point with band energies (7 atoms, 75 k-points, bands at 108 k-points): 53 s on 16 vCPUs (Intel Xeon).", "Together these used 43 vCPU-minutes."]}}